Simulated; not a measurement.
{"formula": "PdCu2Au", "space_group": "P4/mmm", "property": "plasma frequency and Fermi velocity", "method": {"name": "r²SCAN", "program": "The DFT code and BoltzTraP2 26.3.1", "known_error": "In our tests on 28 metals, its plasma frequencies missed the measured ones by 13% in the median and were mostly too high, most of all in the magnets Fe and FeSn, at 1.7 and 2.6 times the measured."}, "notes": ["BoltzTraP2 interpolated the bands from 810 irreducible k-points. The sums over the Fermi surface are at 300 K, without spin–orbit coupling. The plasma frequency is Drude's, unscreened. All electrons are taken to have one mean free path λ, which isn't calculated. Correlations that make electrons heavier are left out."], "values": {"plasma_frequency_eV": 6.67, "rms_fermi_velocity_1e5_m_per_s": 9.42, "resistivity_times_mean_free_path_1e-16_ohm_m2": 10.9, "lowest_plasma_frequency_eV": 6.37, "highest_plasma_frequency_eV": 7.23, "resistivity_times_mean_free_path_along_best_axis_1e-16_ohm_m2": 9.33, "resistivity_times_mean_free_path_along_worst_axis_1e-16_ohm_m2": 11.9}, "structure": {"cell": {"a": 3.975, "c": 3.505}, "sites": [["Pd", "1a", 0, 0, 0], ["Cu", "2e", 0, 0.5, 0.5], ["Au", "1c", 0.5, 0.5, 0]], "relaxed_in": "r²SCAN", "starting_structure": "a calculated one from the Open Quantum Materials Database"}, "ground_state": {"method": "r²SCAN", "program": "dft", "energy_above_hull_meV_per_atom": 0, "magnetic_order": "none"}, "notes_on_the_results": {"notes": ["The plasma frequency is 6.37 eV in the ab plane and 7.23 along c, with a root mean square of 6.67. On their own k-mesh, these sums have 0.27 states per eV and atom at the Fermi level.", "The resistivity times λ is 11.9 × 10⁻¹⁶ Ω m² in the ab plane and 9.33 along c, with a harmonic mean of 10.9."]}, "run_times": {"this_property": ["r²SCAN single point with band energies, 5 runs (4 atoms, 768 k-points): from 10 s (bands at 135 k-points) to 17 s (bands at 320 k-points) on 4 vCPUs (AMD EPYC), summing to 66 s.", "BoltzTraP2, band interpolation and Boltzmann transport, 3 runs (4 atoms, 5 bands): from 8 s (135 irreducible k-points) to 11 s (810 irreducible k-points) on 4 vCPUs (AMD EPYC), summing to 27 s.", "Together these used 6.2 vCPU-minutes."]}}